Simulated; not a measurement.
{"formula": "TaOI2", "space_group": "C2/m", "property": "point defect", "of": {"defect": "Cl on O's site"}, "method": {"name": "DD-RSH-CAM supercell at one k-point, with the atoms held where r²SCAN+rVV10 left them after a search in PBEsol, and corrected for its size", "program": "VASP 6.6.1, with our DFT code for the band gap and the permittivities, and pydefect 0.10.1 for the correction", "known_error": "Seventeen donors' levels were 0.19 eV from measured ones on average, but the six deeper than 0.1 eV were 0.4 off and the worst 1.7."}, "notes": ["Charges from +1 to −1 were calculated, in a supercell of 48 atoms whose images lie 10.9 Å apart. There, at one mean-value k-point, away from Γ, VASP relaxed ten defect structures with PBEsol, and then, with r²SCAN+rVV10, the best at each charge that the defect held. A relaxation stops, often at its first step in the second functional, once it is predicted to gain under 4 meV more in the first or 8 meV in the second, and that gain is counted. One that runs out of steps may have up to 50 meV left. The size correction (after Kumagai and Oba) uses a static permittivity of 6 to 43 by axis.", "Only the nearest neighbours are listed, so longer bonds may be left out.", "The remaining notes are on the crystal's structure and ground state.", "The gap of a halide in r²SCAN+rVV10 is typically 25 to 35% too narrow, by our tests."], "caution": "Some of these results are doubtful; see the notes after them.", "values": {"host_band_gap_eV": 2.12, "stable_charges": [1, 0, -1], "transition_levels": [{"charges": "+1/0", "above_valence_band_eV": 1.64, "below_conduction_band_eV": 0.47}, {"charges": "0/-1", "above_valence_band_eV": 1.99, "below_conduction_band_eV": 0.13}]}, "structure": {"cell": {"a": 15.443, "b": 3.864, "c": 7.461, "beta": 105.29}, "sites": [["Ta", "4i", 0.0004, 0, 0.2945], ["O", "4i", 0.5007, 0, 0.2874], ["I", "4i", 0.1263, 0, 0.0679], ["I", "4i", 0.1547, 0, 0.5863]], "relaxed_in": "r²SCAN+rVV10", "starting_structure": "a measured one from the Crystallography Open Database"}, "ground_state": {"method": "r²SCAN+rVV10", "program": "our DFT code", "energy_above_hull_meV_per_atom": 0, "magnetic_order": "none"}, "notes_on_the_results": {"notes": ["VASP then ran DD-RSH-CAM on four of the defect's structures and on the perfect cell, with the atoms held. Those are the states that were stable in r²SCAN or might become so, and the hybrid hasn't tested any other charge. The valence-band top is the perfect cell's highest level, moved by r²SCAN's step from its k-point to the true top, and the gap of 2.1 eV is DD-RSH-CAM's by our DFT code. These values leave out spin–orbit coupling, which narrows the ground state's gap by 0.04 eV. DD-RSH-CAM's share of exact exchange falls from 100% at short range to 16% at long range, which is the inverse of the crystal's electronic permittivity, and is half way between at 0.4 Å. Where a band edge is made of d levels whose shell isn't full, DD-RSH-CAM's gap can be far too wide: by 1 to 3 eV in the monoxides from MnO to NiO (Liu et al., 2020, J. Phys.: Condens. Matter 32, 015502). In our tests it is 0.7 eV too wide in TiO₂, whose shell is empty, and in LiCoO₂, whose cobalt has no moment, it is 6.5 eV where HSE06 gives 4.2.", "As the Fermi level rises through the gap, the defect's charge goes from +1 to 0, then −1. (+1/0) lies 1.64 eV above the valence-band top and 0.47 eV below the conduction-band bottom. (0/−1) lies 1.99 eV above the valence-band top and 0.13 eV below the conduction-band bottom.", "Counting from the valence-band top, the study from r²SCAN+rVV10's energies, in HSE06's gap of 1.7 eV, has (+1/0) at 1.35 eV. That puts (+1/0) 0.33 eV below HSE06's conduction-band bottom.", "At a charge of +1, it has 2 Ta at 2.34 Å, where O had 2 Ta at 1.93 Å, and lies 0.9 Å off the site. At a charge of 0, with one unpaired electron and 66% of the atoms' spin on three Ta, it has 2 Ta at 2.32 Å, where O had 2 Ta at 1.93 Å, and lies 0.9 Å off the site. At a charge of −1, it has 2 Ta at 2.29 Å, where O had 2 Ta at 1.93 Å, and lies 0.8 Å off the site.", "At a charge of +1, DD-RSH-CAM leaves a force of 0.8 eV/Å, net of any in the perfect cell, on an atom, so that state might gain up to some tenths of an eV by relaxing.", "At a charge of −1 the extra electrons spread widely from each of the search's usual starting structures that settled in PBEsol, whose conduction band lies too low. So three distorted starting structures were relaxed again at a k-point where that band lies 0.42 eV higher. None gave a settled structure with those electrons localised in the gap. A DX centre isn't ruled out."]}, "run_times": {"this_property": ["Our DFT code, r²SCAN DFPT permittivity and Born charges with their ground state (8 atoms, 120 k-points, further k-points of its own for the field's response): 36 s on 16 vCPUs (AMD EPYC).", "Our DFT code, RPA@r²SCAN dielectric matrix at one q-point with its ground state (8 atoms, 4 k-points, 896 empty bands, 150 eV screening cutoff): 46 s on 16 vCPUs (Intel Xeon).", "Our DFT code, DD-RSH-CAM single point (8 atoms, 80 k-points): 2.5 min on 16 vCPUs (Intel Xeon).", "Our DFT code, DD-RSH-CAM's screened stand-in single point with band energies (8 atoms, 80 k-points, bands at 4 k-points): 3.2 min on 16 vCPUs (Intel Xeon).", "Our DFT code, r²SCAN single point (8 atoms, 48 k-points): 9 s on 4 vCPUs (Intel Xeon Platinum 8375C).", "Our DFT code, r²SCAN single point (8 atoms, 200 k-points): 3 s on one H100 GPU.", "Our DFT code, r²SCAN single point with band energies, 4 runs (8 atoms): from 5 s (48 k-points, bands at 10 k-points) to 16 s (48 k-points, bands at 109 k-points) on 4 vCPUs, summing to 38 s.", "Our DFT code, HSE06 single point with band energies (8 atoms, 80 k-points, bands at 4 k-points): 2.5 min on 16 vCPUs (AMD EPYC).", "Our DFT code, r²SCAN DFPT Γ-point phonons, permittivity and Born charges with their ground state (8 atoms, 120 k-points, further k-points of its own for the field's response): 5 s on one H100 GPU.", "pydefect, finite-size charge corrections, 15 runs: 2 to 3 s each on 4 vCPUs (Intel Xeon), summing to 31 s.", "Its runs, timed or not, include those on the perfect crystal, and the semilocal search for the defect's structures."]}}